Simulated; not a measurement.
{"fragment": "Si2Cl6", "formula": "Si2Cl6", "covered_by": "Cl*, 12 in the cell, or 7.6 a nm²", "face": "IrSi(011)", "about": "Part of a network of reactions for the thermal atomic layer deposition of IrSi on itself. The slab was cut from the crystal at rev-vdW-DF2's lattice (a = 5.556, b = 3.295, c = 6.265 Å), and is 7.4 Å thick, with its lowest 50% of atoms held and Si outermost. In rev-vdW-DF2 it had the lowest surface energy, by only 1 to 3%, of 38 endings of 9 low-index faces that aren't polar, each in its smallest cell, at chemical potentials midway between those of the film's equilibria with its two neighbouring solids. In rev-vdW-DF2's tests of this slab with Cl, CO and an adatom, a finer k-mesh than the energies' moved an energy of adsorption by up to 0.03 eV (1.6%), and more held layers by 0.07 eV (4.1%), where the percentages are of those energies' mean size.", "method": "Plane-wave PAW DFT in our DFT code. rev-vdW-DF2 made the structures and vibrations, from starts that learned potentials proposed, and r²SCAN+rVV10, optB88-vdW and RPBE are single points on those structures. optB88-vdW is close kin to rev-vdW-DF2, so their agreement shows little. RPBE has no dispersion, so it binds large fragments too weakly, to the slab and to each other. A star marks what is adsorbed. Energies are electronic, with no zero-point energy unless they say so. PET-MAD ran with D3 dispersion. The slab is Ir48Si48, with its lowest 48 atoms held, in a cell of 1.57 nm² by 27.5 Å, with a dipole correction. Its k-mesh is 2×2 shifted for structures and 2×2 shifted for energies, which are extrapolated from a Gaussian smearing of 0.2 eV. Each energy had a search for lower electronic states. rev-vdW-DF2's also tested for a magnet, and the other methods have spin only where it found one. In a bond or a structure the slab's atoms are marked (s) and the layer's (l), and z is from the slab's highest atom under the layer alone. Atoms count as bonded within 1.22 times the sum of their covalent radii plus 0.1 Å, and hollows of different stacking aren't told apart. Wavenumbers are with the slab held still, so by the reduced mass the stretch of a bond to one of its atoms is too low, by up to about half where that atom is much the lighter. The layer is held still too, so the stretch of a heavy atom's bond to one of its light atoms can be several times too low. The layer's copies are spectators, and whatever the equation names is added to them. Every structure has that same count, which stay whole on the slab but are arranged anew, and its energy is taken against the layer alone, as its own search arranged it, which needn't be the lowest way. What is added can squeeze the spectators into the rest of a small cell, which can cost more than on a wide face at this coverage. Only a metal atom that is added, bare or in a complex, may bond to spectators, and not if one of its ligands is their like. Any other bond to one counts as another species, and so as another step. Whether such a layer would form, or last at a process's temperature, isn't tested here.", "the_layer_alone_in_rev-vdW-DF2": {"copies_by_their_bonds": {"Cl to 1 Si": 8, "Cl to 2 Ir": 4}}, "known_errors": ["Against 9 binding energies of H, O and small molecules on Ru, Rh and Ir, derived from measurements, the mean absolute error was 0.33 eV (29% of the mean size) in rev-vdW-DF2, 0.49 (43%) in r²SCAN+rVV10, 0.33 (29%) in optB88-vdW and 0.29 (25%) in RPBE. In rev-vdW-DF2, all of them were too strong. RPBE's error is mostly that of NH₃ and two alkanes, which it binds too weakly or not at all. In rev-vdW-DF2, 7 differences between them of over 0.2 eV (0.61 on average) were 25% off, and 100% had the right sign. So rev-vdW-DF2 missed our pass mark (0.2 eV and 25%, with differences under 50% off and 85% right in sign). Trends between faces are barely tested. No measured case had a halogen, a precursor or a large ligand, or was on Mo or a compound.", "That check is of clean faces. Among spectators only two values were checked, water's binding among O on Ru and CO's barrier to burning among O on Rh (with 0.44 of a layer, against the measured 0.5), and the mean absolute error was 0.18 eV (20% of the mean size) in rev-vdW-DF2, 0.33 (37%) in r²SCAN+rVV10, 0.18 (21%) in optB88-vdW and 0.27 (30%) in RPBE. These are too few for a pass.", "A lower arrangement may exist. A fragment that is no step's reactant has seldom had such a start.", "Of 161 random states and tops on covered faces, a search twice as long from another seed found one lower by over 0.1 eV for 29 (18%), by 1.12 eV at most, and only a higher one for 25. It found one for 1 of the 2 that had none.", "In 14 random cases with no spin in the narrower cells, VASP's r²SCAN+rVV10 gave the saddles' heights over their two ends within 0.008 eV of this program's on average (1.0% of their mean size), and 0.04 eV at worst."], "search": "The learned potential PET-MAD relaxed 56 starts, and then 32 changes to the lowest. The starts brought the free molecule down onto the layer or into a hole in it, or took its poses from the clean face, so a lower form may lie behind a barrier. Another learned potential relaxed the lowest again. DFT relaxed 5 of the proposed structures.", "reaction": "Si2Cl6(g) → Si2Cl6*", "its_energy_eV": {"covered": {"rev-vdW-DF2": -0.42, "r²SCAN+rVV10": -0.45, "optB88-vdW": -0.61, "RPBE": 0.21, "range": "0.82 eV, 194% of their mean size (0.19 eV without RPBE)", "signs": "differ, but only by RPBE's"}, "clean": {"rev-vdW-DF2": -0.56, "r²SCAN+rVV10": -0.66, "optB88-vdW": -0.72, "RPBE": 0.4}}, "rise_from_the_clean_face_eV": {"rev-vdW-DF2": 0.14, "r²SCAN+rVV10": 0.21, "optB88-vdW": 0.11, "RPBE": -0.19, "range": "0.40 eV, 246% of their mean size (0.10 eV without RPBE)", "signs": "differ, but only by RPBE's"}, "in_rev-vdW-DF2": {"bonded": "it lies clear of the slab", "bonded_on_the_clean_face": "no bond to the slab", "bonds_to_the_slab_Å": "none, and the nearest contact is 4.92 Å", "own_bonds_Å": {"Cl1–Si2": 2.05, "Si2–Cl3": 2.05, "Si2–Cl4": 2.05, "Si2–Si5": 2.34, "Si5–Cl6": 2.05, "Si5–Cl7": 2.05, "Si5–Cl8": 2.05}, "bader_charge_e": 0.01, "bader_charges_e": {"Cl1": -0.72, "Si2": 2.15, "Cl3": -0.71, "Cl4": -0.71, "Si5": 2.15, "Cl6": -0.72, "Cl7": -0.71, "Cl8": -0.71}, "work_function_eV": {"the_layer_alone": 5.96, "with_it": 5.93}, "wavenumbers_cm-1": "6 13 16 26 29 31 35 57 58 115 117 121 165 165 198 198 228 332 433 565 565 575 583 595", "to_the_nearest_spectators_Å": ["Cl7–Cl(l) 3.45", "Cl3–Cl(l) 3.57", "Cl3–Cl(l) 3.61"], "structure_Å": "Cl1 0.00 0.00 7.47; Si2 -0.17 1.13 5.77; Cl3 0.11 -0.07 4.13; Cl4 -2.03 1.98 5.69; Si5 1.45 2.81 5.78; Cl6 1.29 3.90 7.51; Cl7 1.16 4.04 4.17; Cl8 3.32 1.96 5.68; Cl(l) 2.58 4.63 1.07; Cl(l) -1.25 -1.34 1.08; Cl(l) 0.37 1.84 1.08"}, "run_times": ["a search for a fragment's layers with the learned potential PET-MAD (120 atoms): 4,595 s on 16 vCPUs (AMD EPYC).", "anneals by molecular dynamics, and relaxations with a learned potential, and not DFT (108 atoms): 112 s on one shared H100.", "relaxations with a learned potential, and not DFT, 2 runs (108 to 116 atoms): 1 s each on one shared H100.", "rev-vdW-DF2 relaxation of a slab in our DFT code, 9 runs (108 to 116 atoms): 113 to 471 s each on 16 vCPUs (AMD EPYC, Intel Xeon).", "rev-vdW-DF2 single point on a slab in our DFT code, with a search for lower electronic states, 4 runs (108 to 116 atoms): 39 to 1,010 s each on 16 vCPUs (AMD EPYC, Intel Xeon).", "a search for a fragment's poses with the learned potential PET-MAD (104 atoms): 406 s on 16 vCPUs (AMD EPYC).", "a search for a fragment's poses among spectators with the learned potential PET-MAD (116 atoms): 392 s on 16 vCPUs (Intel Xeon).", "r²SCAN+rVV10 single point on a slab in our DFT code, with a search for lower electronic states, 2 runs (108 to 116 atoms): 232 to 565 s each on 16 vCPUs (Intel Xeon).", "optB88-vdW single point on a slab in our DFT code, with a search for lower electronic states, 2 runs (108 to 116 atoms): 51 to 63 s each on 16 vCPUs (AMD EPYC, Intel Xeon).", "RPBE single point on a slab in our DFT code, with a search for lower electronic states, 2 runs (108 to 116 atoms): 39 to 81 s each on 16 vCPUs (AMD EPYC, Intel Xeon).", "rev-vdW-DF2 force constants of an adsorbate by finite differences in our DFT code, 2 runs (116 atoms): 901 to 1,380 s each on 16 vCPUs (Intel Xeon)."]}